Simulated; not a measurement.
{"film": "amorphous In–Ga–Mg oxide (In:Ga:Mg = 1:1:1)", "atoms_in_a_cell": {"In": 22, "Ga": 22, "Mg": 22, "O": 88}, "method": "Plane-wave PAW calculations in our DFT code, on periodic amorphous cells of 52 to 72 metal atoms, which a learned potential quenched and r²SCAN relaxed. The other methods are single points there, and the nuclei are at rest. DD-PBE0 has 1/ε∞ of exact exchange, and HISS is a double range-separated hybrid. DD-RSH-CAM has Thomas and Fermi's range here, counting any filled outer d shells, which isn't fitted to ε(q) as the published method's is. In the gaps that share is 0.3 and that range 1.25 Å⁻¹, while for ε∞ DD-PBE0's share is 1.11 over r²SCAN's ε∞ of the cell. The structures are from the one k-point (¼, ¼, ¼), and the levels and masses from a 2×2×2 mesh that includes Γ. Permittivities are by perturbation theory, with the field on a shifted 2×2×2 mesh in r²SCAN, and at that one k-point in DD-PBE0, which lowered a hybrid's ε∞ by 1% in a cell of InGaZnO₄. The middle of the smooth cutoff is at 540 eV, or 510 in the hybrids and 570 in TASK, and the ageing's trials were at 330.", "film's_making": "The film is modelled by 6 cubic and periodic cells of 154 atoms, with no surface and no hydrogen of their own. They're fully oxidised (In at +3, Ga at +3, Mg at +2), so no cation dopes them, and they have no carriers. A learned potential cooled each from a melt, at 30 K/ps from 1,900 to 700 K, at no pressure. Its cations began mixed at random, and cells so small can't show whether they would separate. r²SCAN relaxed the cells to zero pressure, though a cube keeps a shear stress, mostly of 1 to 2 GPa, and aged them: it put a vacancy (neutral, and +2) or a proton at each O, or a hydride beside each metal atom, relaxed, undid that and relaxed again, and kept forms that were over 0.04 eV lower with no O–O or metal–metal bond. A wider search can still find lower ones. A sputtered or ALD film isn't made so, and its structure may differ.", "definitions": "The gap is from the highest filled level to the lowest empty one. The former is a localised tail state, so it isn't a Tauc gap. An edge's zero is the electrostatic potential within 0.5 Å of the O nuclei, less the free atom's, as a mean. It depends on the PAW datasets, so only changes between films in one method mean anything. Those aren't band offsets, since the zero moves with O's neighbours, as a core level does. The mass is the mean of three at the conduction band's minimum, with no carriers. The ions' part is harmonic and at fixed strain, and one soft mode can raise it greatly, so a film's is its cells' median. A metal atom is bonded to each O within 2.65 Å for In, 2.4 Å for Ga and 2.65 Å for Mg. The number of atoms that a state is spread over is the inverse of the sum of their shares' squares. Bragg strength is the mean of the three largest |⟨exp(ik·r)⟩|², and crystal-like atoms are counted by Steinhardt's q₆, each for the more ordered of the cations and the anions. A cell that passed 0.35 or 25% was dropped.", "known_errors": "The following tests are of the same methods in amorphous In–Ga–Zn oxides, and not in this film. In one cell of InGaZnO₄, Γ alone gave gaps within 0.05 eV (1.1%) of this mesh's in r²SCAN, TASK, HSE06, PBE0, DD-RSH-CAM and G₀W₀, and finer meshes raised r²SCAN's ε∞ by 0.4%. G₀W₀'s gap there, at Γ, was 21% wider from HSE06 than from r²SCAN. Before any ageing, eight cells of InGaZnO₄ that were three times as large had mean gaps at Γ 11 ± 4% narrower in r²SCAN and 7 ± 2% in HSE06 than eight of 168 atoms (with standard errors). So the gap isn't converged in size, probably since a larger cell holds a deeper tail state. In r²SCAN those cells were 1.3 ± 0.8% denser, and their mean bonds 0.1 to 0.2% longer. For ten cells drawn at random across the films, r²SCAN in VASP (at 600 eV, with its own PAW datasets) gave gaps at Γ 1.2 to 2.7% narrower than our DFT code's, and pressures of 0.8 to 1.1 GPa, which our DFT code's stiffnesses turn into 0.8 to 1.2% more volume. With harder datasets, at 750 eV and Γ alone, one of them had −0.6 GPa.", "lab_check": "Measured amorphous oxides with Sn, Si or Mg were compared with the nearest of our films, or with a mean of two. Films with W, Al, Hf or any other added cation weren't checked, nor were any masses, edges or permittivities. Four densities, of In–Si and In–Sn oxides, were 7.2% off in r²SCAN (root mean square), and their changes by 60% of the measured ones, which misses our bars of 5 and 50%. In–Si's three were 5 to 9% too high and In–Sn's 4% too low, but they were measured in different ways. With no bar set, ours were 16 and 21% denser than an ALD Sn–Zn oxide and SnO₂ from solution. The peaks of nine In–O, Sn–O and Zn–O bond lengths were 0.8% off (root mean square), within our bar of 2%. Against six measured gaps of oxides with Sn or Mg, HSE06's were 17 to 45% too narrow (31% on average), which misses our bar of 15%, r²SCAN's 63% and TASK's 36%, while DD-RSH-CAM's were on average 18% too wide. HISS's and DD-PBE0's were 12 and 15% off, either way (root mean squares). No method gave the changes from film to film better than guessing none, though the papers' ways of reading a gap differ by about as much as their films do. A measured gap is an extrapolated onset, which leaves out the tail states that set these.", "cell": 1, "structure_in_r²SCAN": {"cube's_side_Å": 12.4288, "positions_Å": ["In 3.414 3.951 4.826", "In 9.582 10.526 6.484", "In 6.737 4.566 0.514", "In 1.227 3.807 7.229", "In 4.101 1.315 2.913", "In 11.585 10.505 12.390", "In 11.910 5.434 3.719", "In 7.942 0.700 8.282", "In 1.983 11.420 9.992", "In 0.215 11.903 6.725", "In 2.015 0.058 0.382", "In 8.305 6.554 2.564", "In 5.236 7.933 1.456", "In 10.011 8.588 10.312", "In 2.002 8.631 0.800", "In 11.163 8.937 2.860", "In 1.077 2.404 2.669", "In 5.718 2.136 6.210", "In 3.501 8.305 9.783", "In 5.085 10.268 11.905", "In 1.451 11.482 3.849", "In 9.336 5.289 11.081", "Ga 5.131 11.044 2.884", "Ga 8.678 2.406 6.091", "Ga 9.556 2.406 3.199", "Ga 6.804 3.344 3.603", "Ga 4.997 6.958 4.435", "Ga 11.390 6.884 0.831", "Ga 3.631 6.045 11.975", "Ga 4.130 2.674 12.152", "Ga 8.161 6.807 8.361", "Ga 5.198 6.401 7.780", "Ga 8.392 9.520 0.827", "Ga 10.999 3.788 0.979", "Ga 9.790 7.261 5.480", "Ga 2.030 4.774 9.954", "Ga 10.704 12.024 3.541", "Ga 10.675 3.276 8.532", "Ga 1.308 4.484 0.407", "Ga 9.596 0.328 0.766", "Ga 4.717 11.841 7.547", "Ga 2.505 5.997 2.505", "Ga 6.847 4.007 8.950", "Ga 4.876 0.275 10.243", "Mg 1.001 1.511 9.054", "Mg 6.954 8.241 10.590", "Mg 2.195 8.207 4.196", "Mg 4.208 2.980 8.701", "Mg 7.399 0.077 4.203", "Mg 7.400 5.397 5.894", "Mg 11.872 2.316 5.549", "Mg 8.233 9.688 4.146", "Mg 1.985 6.638 7.112", "Mg 7.908 11.452 10.938", "Mg 12.052 6.070 10.101", "Mg 3.224 9.127 6.737", "Mg 11.971 1.869 11.485", "Mg 12.375 9.476 8.768", "Mg 12.261 8.682 5.626", "Mg 6.633 0.927 0.758", "Mg 11.232 6.109 7.631", "Mg 2.777 1.073 6.017", "Mg 10.768 12.284 9.583", "Mg 8.731 2.296 11.163", "Mg 6.576 9.754 8.403", "Mg 5.800 9.654 5.584", "O 11.284 10.319 10.245", "O 2.566 2.038 4.198", "O 5.607 6.101 5.973", "O 7.017 4.787 2.606", "O 1.116 6.661 3.493", "O 6.281 7.474 3.191", "O 6.501 7.623 8.414", "O 3.582 11.670 11.352", "O 7.682 9.659 6.330", "O 9.169 11.477 4.429", "O 4.200 8.539 5.001", "O 5.148 4.827 8.777", "O 2.217 3.195 9.016", "O 5.880 0.280 2.462", "O 3.511 0.086 8.784", "O 7.646 3.934 10.644", "O 4.681 0.337 5.993", "O 6.282 2.368 8.273", "O 6.811 8.825 0.069", "O 8.387 1.660 0.487", "O 5.322 9.321 10.048", "O 2.153 5.086 5.967", "O 9.528 7.250 7.284", "O 3.667 7.429 7.833", "O 2.130 6.328 0.618", "O 8.805 0.592 10.181", "O 6.466 10.647 4.065", "O 7.818 1.860 3.330", "O 10.045 2.221 4.970", "O 10.585 6.896 2.577", "O 5.131 2.776 4.103", "O 9.947 9.102 12.377", "O 7.518 0.915 6.106", "O 1.616 8.248 6.143", "O 10.882 6.677 11.553", "O 9.068 2.576 7.878", "O 3.942 5.629 3.682", "O 8.378 5.824 0.515", "O 3.784 2.848 6.684", "O 3.662 8.372 11.967", "O 3.110 4.166 11.799", "O 10.180 8.959 4.840", "O 6.138 12.149 11.571", "O 7.318 3.546 5.450", "O 12.359 8.447 1.046", "O 8.359 11.355 0.540", "O 8.547 6.293 4.640", "O 0.954 1.669 6.855", "O 10.077 3.995 2.532", "O 0.603 9.524 3.881", "O 0.037 3.476 4.105", "O 10.368 0.982 2.365", "O 11.521 1.968 9.520", "O 3.069 6.292 10.257", "O 11.525 6.607 5.586", "O 4.873 10.063 7.239", "O 11.565 7.706 9.061", "O 10.996 0.139 12.002", "O 5.731 2.792 0.634", "O 9.765 12.078 7.780", "O 11.648 10.030 6.940", "O 5.288 6.130 0.283", "O 4.562 2.065 10.479", "O 10.998 10.841 2.125", "O 8.480 7.016 10.162", "O 4.788 9.986 1.482", "O 2.073 11.565 5.876", "O 7.753 5.122 7.794", "O 3.464 11.720 3.256", "O 1.296 10.525 12.386", "O 10.280 3.424 11.779", "O 0.622 4.715 11.111", "O 1.260 0.835 11.004", "O 0.921 5.631 8.482", "O 8.110 9.750 9.875", "O 12.134 5.249 1.287", "O 8.656 8.773 2.474", "O 6.178 11.955 8.777", "O 12.025 0.090 4.750", "O 3.297 1.588 0.983", "O 1.960 9.534 9.105", "O 11.566 3.811 6.983", "O 0.172 2.769 0.743", "O 10.514 4.986 9.247", "O 3.196 7.918 2.394", "O 0.360 12.022 8.765", "O 2.183 4.152 2.086", "O 1.045 0.336 2.228"], "greatest_shear_stress_from_being_held_cubic_GPa": 0.7}, "network_in_r²SCAN": {"percent_of_atoms_by_their_number_of_bonds": {"In": {"5": 50, "6": 50}, "Ga": {"4": 77, "5": 18, "6": 5}, "Mg": {"4": 32, "5": 55, "6": 14}, "O": {"3": 41, "4": 53, "5": 6}}, "bonds'_quartiles_Å": {"In–O": [2.107, 2.157, 2.227], "Ga–O": [1.832, 1.858, 1.891], "Mg–O": [2.004, 2.06, 2.119]}, "percent_of_linked_polyhedra_that_share": {"a corner": 76, "an edge": 23, "a face": 1}, "radius_of_a_cell's_widest_void_to_the_nuclei_Å": 2.5, "Bragg_strength": 0.18, "percent_of_crystal-like_atoms": 6, "mean_Bader_charges_e": {"In": 1.92, "Ga": 1.93, "Mg": 1.75, "O": -1.4}}, "edge_states_in_HSE06": {"highest_filled": {"atoms_that_it_is_spread_over": 11, "percent_on": {"In": 5, "Ga": 1, "Mg": 2, "O": 93}}, "lowest_empty": {"atoms_that_it_is_spread_over": 121, "percent_on": {"In": 27, "Ga": 11, "Mg": 9, "O": 53}}}, "warnings_on_these_values": ["permittivities: soft_polar_mode", "DD-PBE0's ε∞: coarse_field_mesh"], "values": {"gap, in eV": {"r²SCAN": 2.1, "TASK": 3.2, "HSE06": 3.09, "HISS": 3.97, "DD-PBE0": 4.25, "DD-RSH-CAM": 4.89}, "valence edge against a reference at the O atoms, in eV": {"r²SCAN": -10.71, "TASK": -11.31, "HSE06": -11.43, "HISS": -12.43, "DD-PBE0": -12.18, "DD-RSH-CAM": -12.85}, "conduction edge against a reference at the O atoms, in eV": {"r²SCAN": -8.61, "TASK": -8.11, "HSE06": -8.34, "HISS": -8.46, "DD-PBE0": -7.93, "DD-RSH-CAM": -7.96}, "electron's effective mass, in m₀": {"r²SCAN": 0.288, "TASK": 0.361, "HSE06": 0.302}, "optical permittivity ε∞": {"r²SCAN": 3.66, "DD-PBE0": 3.33}, "ions' part of the static permittivity": {"r²SCAN": 8.7}, "density, in g/cm³": {"r²SCAN": 5.19}, "mean In–O bond, in Å": {"r²SCAN": 2.188}, "mean Ga–O bond, in Å": {"r²SCAN": 1.881}, "mean Mg–O bond, in Å": {"r²SCAN": 2.078}, "mean number of bonds of In": {"r²SCAN": 5.5}, "mean number of bonds of Ga": {"r²SCAN": 4.27}, "mean number of bonds of Mg": {"r²SCAN": 4.82}, "mean number of bonds of O": {"r²SCAN": 3.65}}, "ageing_in_r²SCAN": {"trials": 613, "distinct_lower_forms_found,_summed_over_their_rounds": 6, "lower_forms_taken": 1, "each_cell's_fall_in_energy_eV": [0.53], "like_trials_afterwards_at_random_sites": 24, "falls_of_over_0.04_eV_in_those": []}, "note_on_the_runs": "A run of the ageing, or of its test, holds up to about 50 relaxations, of which only the longest gives the steps and atoms below. A figure in a warning there is one run's.", "run_times": ["anneals by molecular dynamics, and relaxations with a learned potential, and not DFT, 3 runs (154 atoms): 44 to 346 s each on one shared H100.", "r²SCAN relaxation of the atoms and the volume, in our DFT code, 2 runs (154 atoms): 57 to 65 s each on 16 vCPUs (AMD EPYC, AMD EPYC 9755).", "rough r²SCAN relaxations that age the cell, in our DFT code, 205 runs (153 to 155 atoms): 84 to 1,748 s each on 8 vCPUs (AMD EPYC, Intel Xeon).", "r²SCAN relaxations of the ageing's lower forms, in our DFT code (154 atoms): 126 s on 16 vCPUs (Intel Xeon).", "permittivities by perturbation theory, in r²SCAN and then DD-PBE0, in our DFT code (154 atoms): 83 s on one H100.", "single points in r²SCAN, TASK, HSE06, HISS, DD-PBE0, DD-RSH-CAM, with the search for lower states, in our DFT code (154 atoms): 161 s on one H100.", "effective masses by perturbation theory, in r²SCAN, TASK and HSE06, in our DFT code (154 atoms): 32 s on one H100.", "r²SCAN relaxations that test the cell's ageing, in our DFT code (155 atoms): 3,477 s on 16 vCPUs (Intel Xeon)."]}